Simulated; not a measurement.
{"formula": "Zr3NiRh2", "space_group": "Cmmm", "property": "plasma frequency and Fermi velocity", "method": {"name": "r²SCAN", "program": "The DFT code and BoltzTraP2 26.3.1", "known_error": "In our tests on 28 metals, its plasma frequencies missed the measured ones by 13% in the median and were mostly too high, most of all in the magnets Fe and FeSn, at 1.7 and 2.6 times the measured."}, "notes": ["BoltzTraP2 interpolated the bands from 2194 irreducible k-points. The sums over the Fermi surface are at 300 K, without spin–orbit coupling. The plasma frequency is Drude's, unscreened. All electrons are taken to have one mean free path λ, which isn't calculated. Correlations that make electrons heavier are left out."], "structure": {"cell": {"a": 4.616, "b": 13.891, "c": 3.223}, "sites": [["Zr", "2a", 0, 0, 0], ["Zr", "4i", 0, 0.3381, 0], ["Ni", "2c", 0.5, 0, 0.5], ["Rh", "4j", 0, 0.1698, 0.5]], "relaxed_in": "r²SCAN", "starting_structure": "a calculated one from the Alexandria database"}, "values": {"plasma_frequency_eV": 5.41, "rms_fermi_velocity_1e5_m_per_s": 4.43, "resistivity_times_mean_free_path_1e-16_ohm_m2": 7.94, "lowest_plasma_frequency_eV": 4.88, "highest_plasma_frequency_eV": 5.86, "resistivity_times_mean_free_path_along_best_axis_1e-16_ohm_m2": 6.9, "resistivity_times_mean_free_path_along_worst_axis_1e-16_ohm_m2": 9.69}, "ground_state": {"method": "r²SCAN", "program": "dft", "energy_above_hull_meV_per_atom": 95, "magnetic_order": "none", "kind_of_order_is_decided_in_this_method": false}, "notes_on_the_results": {"notes": ["The plasma frequency is 5.86 eV along c, 5.44 along a and 4.88 along b, with a root mean square of 5.41. On their own k-mesh, these sums have 0.98 states per eV and atom at the Fermi level.", "The resistivity times λ is 6.90 × 10⁻¹⁶ Ω m² along c, 7.72 along a and 9.69 along b, with a harmonic mean of 7.94."]}, "run_times": {"this_property": ["r²SCAN single point with band energies (6 atoms, 432 k-points, bands at 132 k-points): 20 s on 4 vCPUs (Intel Xeon).", "r²SCAN single point with band energies, 7 runs (6 atoms, 432 k-points): from 4 s (bands at 320 k-points) to 10 s (bands at 1,097 k-points) on 16 vCPUs, summing to 55 s.", "BoltzTraP2, band interpolation and Boltzmann transport, 4 runs (6 atoms, 7 bands): from 5 s (132 irreducible k-points) to 25 s (2,194 irreducible k-points) on 4 vCPUs (Intel Xeon), summing to 43 s.", "Together these used 19 vCPU-minutes."]}}